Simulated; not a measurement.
{"formula": "Tl2AgUS4", "space_group": "P2/m", "property": "refractive index and optical absorption", "method": {"name": "r²SCAN+rVV10 by independent particles, moved to HSE06's gap, without excitons, local fields, phonons or spin–orbit coupling", "program": "dft"}, "notes": ["Coordinates of k are in the reciprocal axes of the conventional cell.", "The remaining notes are on the crystal's structure and ground state.", "A partly filled 5f shell has several states in r²SCAN, and a calculation can end in one that is up to 0.1 eV per atom above the lowest, with another gap and another ranking of the magnetic orders.", "The ground state's moments on uranium are the spins alone, without the orbital moments that spin–orbit coupling brings. The real moments on uranium, and their order, may be quite different, or they may vanish.", "r²SCAN puts the filled 5f levels of uranium too high and the empty ones too low, so the real gap may be much wider than r²SCAN's.", "r²SCAN+rVV10 can choose the wrong magnetic order, or give one to a crystal that really has none."], "caution": "Some of these results are doubtful; see the notes after them.", "values": {"refractive_index_at_589_nm": null, "onset_of_direct_absorption_at_1_per_μm_eV": null}, "structure": {"cell": {"a": 6.39, "b": 4.068, "c": 7.823, "beta": 107.14}, "sites": [["Tl", "1a", 0, 0, 0], ["Tl", "1e", 0.5, 0.5, 0], ["Ag", "1f", 0, 0.5, 0.5], ["U", "1g", 0.5, 0, 0.5], ["S", "2m", 0.2576, 0, 0.7058], ["S", "2n", 0.2743, 0.5, 0.302]], "relaxed_in": "r²SCAN+rVV10", "starting_structure": "a calculated one from the Alexandria database"}, "ground_state": {"method": "r²SCAN+rVV10", "program": "dft", "energy_above_hull_meV_per_atom": 18, "magnetic_order": "ferromagnetic", "kind_of_order_is_decided_in_this_method": false}, "notes_on_the_results": {"notes": ["The unshifted direct gap is under 0.15 eV. The dipoles grow as one over that gap, and a shift doesn't shrink them, so the absorption near the edge can be far too high. So none of the figures in these notes is given as a value.", "Optical spectrum by independent particles, in the DFT code with r²SCAN+rVV10, without excitons, local fields, phonons or spin–orbit coupling. Every transition is moved up by 0.83 eV, which makes the least direct gap 0.89 eV, as in HSE06. The band gap in HSE06 is 0.84 eV, and without phonons nothing is absorbed between the two.", "The transition across r²SCAN+rVV10's least direct gap, at the zone-boundary point k = (0.5, 0.5, −0.5), is weak: its Kane energy 2|p|²/m is 0.14 eV, as a mean over polarisations. The first one at that point whose mean Kane energy is 1 eV or more lies 2.44 eV higher.", "Averaged over polarisations, absorption reaches 1 per μm (10⁴ cm⁻¹) at 0.89 eV, which is 0.05 eV above the band gap of 0.84 eV, and 10 per μm at 2.17 eV. At 589 nm (2.10 eV) it is 9.1 per μm.", "Some polarisation reaches 1 per μm at 0.89 eV, and at 1.50 eV all of them do, a spread of 0.61 eV. The first polarisation lies at 29° from a and the last along b, 90° apart.", "Up to 8 eV, the mean ε₂, smoothed by 0.1 eV, has peaks of 1.7 at 1.0 eV and 11 at 5.4 eV.", "With the ions held, the mean permittivity is 9.63 in the static limit, for a long-wave index of 3.10 and a birefringence of 0.460. At 589 nm the mean refractive index is 3.39 (3.14 along b, 3.17 at 44° from a and 3.84 at 27° from c), with a birefringence of 0.701. That photon's energy lies above the direct gap, so the index there is the real part of a complex one, and can change fast with the wavelength. The mean index rises by 0.1140 from 656 to 486 nm, for an Abbe number of 21.0, which doesn't count, since the crystal absorbs at or near those wavelengths.", "Sunlight (AM1.5G) offers 52.5 mA/cm² above the band gap of 0.84 eV, of which a film 500 nm thick on a mirror, with no reflection at its front, absorbs 50.4 by direct transitions. With only the radiative loss of a perfect absorber with that gap, the film's efficiency would be 25.7%.", "The shift exceeds the gap that it corrects, so the strength of the absorption near the edge is uncertain. In a magnet one shift for all transitions is crude, and those within an ion's own shell, which colour many such crystals, are missing. With Tl and uranium, spin–orbit coupling could lower the edge by anything from almost nothing to about 1.2 eV, and no value from this spectrum is corrected for that. If p, d or f levels of Tl and uranium form a band edge, spin–orbit coupling mixes them, which can brighten a weak or forbidden transition, though not one that parity forbids, and can shrink the spread between polarisations. r²SCAN+rVV10 misplaces the f levels of uranium, so the transitions from or to them are unreliable.", "The remaining notes are on the crystal's structure and ground state.", "The magnetic order is undecided, since the states that were compared may fill their orbitals differently."], "on_the_method": {"known_error": "Our tests don't cover a spectrum that fails its checks."}}, "run_times": {"this_property": ["HSE06 single point with band energies, 3 runs (8 atoms, 50 k-points, spin-polarised): from 3.5 min (bands at 8 k-points) to 7.3 min (bands at 7 k-points) on 16 vCPUs, summing to 16 min.", "PBEsol+U single point, 2 runs (8 atoms, 12 k-points, spin-polarised): 8 to 21 s each on 4 vCPUs (Intel Xeon).", "PBEsol+U search for the lowest filling of the orbitals (8 atoms, 12 k-points, spin-polarised, light settings): 11 s on 4 vCPUs (Intel Xeon).", "r²SCAN+rVV10 single point with independent-particle optics, 2 runs (8 atoms, 480 k-points, spin-polarised): 2.2 min (1 k-point for the optics, 23 empty bands) and 8.4 min (49 empty bands, k·p interpolation between the k-points) on 16 vCPUs (Intel Xeon).", "Together these used 7.1 vCPU-hours."]}}